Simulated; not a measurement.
{"series": "Knocking atoms off bare Ru(10-10), then modified (added O: 4 in the cell, or 4.4 per nm²), along the normal", "what_changes": "the kicked atoms", "about": "These values are gathered from the members' own records, and the series may have further members that aren't given here. A pair of members is compared in the methods that have both. The methods disagree on it if two put it in opposite orders, each by more than any stated margin, and it's otherwise too close to tell if one is within that margin. Signs are counted likewise. A percentage is null where the mean size is within the margin. Agreement between methods doesn't show that they're right.", "quantities": [{"quantity": "the least kick that takes it off, in eV", "methods_and_checks": ["Molecular dynamics in r²SCAN in VASP, on few k-points, with each threshold found to within 3%. Where surfaces are compared, each has one site, chosen for its few bonds to the host, and beside a foreign atom if any is. It needn't be the easiest site. A group's atoms all get the same velocity, and the threshold for a recoil of just one of them could be quite different. A sample was searched again in other functionals. Three thresholds in r²SCAN were checked against electron-beam damage. A threshold's largest part is the energy to free an atom, which was checked by 24 elements' cohesive energies, without zero-point or spin–orbit terms. In r²SCAN those are a mean of 0.36 eV (6%) off, and the differences between elements 0.51 eV (25%), of which 94% have the right sign. The three thresholds meet the marks that were set beforehand, but those differences miss theirs, of 20%, so a comparison between elemental solids is rough."], "members": [{"member": "O from atom 40, with 3 bonds to Ru", "note": "Its own record lists doubts.", "r²SCAN": 6.36}, {"member": "Ru from atom 36, with 9 bonds to O and Ru", "note": "It probably has to squeeze past another atom.", "r²SCAN": 8.54}]}, {"quantity": "the frozen removal energy, in eV", "methods_and_checks": ["In VASP, on few k-points. The energy to take the kicked atoms far away with every atom frozen, theirs and the slab's, as single points on the r²SCAN structure. The slab and the free atoms are each neutral, and each the lowest that a few starting spins led to. The other methods start from r²SCAN's electronic states, and only rVV10 has long-range dispersion. Nothing relaxes, so it's more than a desorption energy. It can't be measured."], "members": [{"member": "O from atom 40, with 3 bonds to Ru", "note": "Its own record lists doubts.", "r²SCAN": 5.97, "r²SCAN+rVV10": 6.09, "PBEsol": 6.67, "RPBE": 5.55}, {"member": "Ru from atom 36, with 9 bonds to O and Ru", "r²SCAN": 8.12, "r²SCAN+rVV10": 8.53, "PBEsol": 9.78, "RPBE": 7.42}], "agreement": {"margin": 0.1, "all methods": {"on_each_member's_sign": {"agree": 2, "disagree": 0}, "on_each_pair's_order": {"agree": 1, "disagree": 0}}, "r²SCAN+rVV10 against r²SCAN": {"on_each_member's_sign": {"agree": 2, "disagree": 0}, "on_each_pair's_order": {"agree": 1, "disagree": 0}, "mean_difference": 0.265, "mean_absolute_difference_as_percent_of_the_mean_size": 3.8, "mean_absolute_difference_in_changes_between_members_as_percent_of_their_mean_size": 13.5}, "PBEsol against r²SCAN": {"on_each_member's_sign": {"agree": 2, "disagree": 0}, "on_each_pair's_order": {"agree": 1, "disagree": 0}, "mean_difference": 1.18, "mean_absolute_difference_as_percent_of_the_mean_size": 16.7, "mean_absolute_difference_in_changes_between_members_as_percent_of_their_mean_size": 44.7}, "RPBE against r²SCAN": {"on_each_member's_sign": {"agree": 2, "disagree": 0}, "on_each_pair's_order": {"agree": 1, "disagree": 0}, "mean_difference": -0.56, "mean_absolute_difference_as_percent_of_the_mean_size": 7.9, "mean_absolute_difference_in_changes_between_members_as_percent_of_their_mean_size": 13.0}}}]}